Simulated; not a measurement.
{"formula": "SrLaPd2Sb2", "space_group": "P6_3/mmc", "property": "Mössbauer parameters", "of": {"nucleus": "121Sb"}, "method": {"name": "r²SCAN+rVV10", "program": "dft", "known_error": "In our tests its isomer shifts missed 16 measured ones by 0.5 mm/s on average, and its quadrupole couplings missed 83 measured ones of various elements, three of them Sb's, by 10% in the median."}, "notes": ["The parameters are for atoms at rest. Velocities are for the γ ray of 37.13 keV. The coupling is eQVzz, for the ground level's tabulated quadrupole moment Q of −543 mb (Stone, IAEA, INDC(NDS)-0833, 2021).", "The isomer shift is against InSb, from the density at the nucleus by a straight line that is fitted to the measured shifts of 16 sites. In our tests that line put InSb itself at +0.47 mm/s, and not at zero. How well it ranks similar crystals hasn't been tested.", "Spin–orbit coupling is left out, which can move the gradients at and beside Sb. In our tests it moved some heavy elements' by next to nothing, and Bi's in Bi₂Se₃ by over half."], "values": {"sites": {"Sb": {"isomer_shift_mm_per_s": 1.83, "quadrupole_coupling_mm_per_s": 5.74, "Vzz_1e21_V_per_m2": -13.1, "asymmetry": 0, "Vzz_axis": "along c"}}}, "structure": {"cell": {"a": 4.558, "c": 17.401}, "sites": [["Sr", "2b", 0, 0, 0.25], ["La", "2a", 0, 0, 0], ["Pd", "4f", "1/3", "2/3", 0.123], ["Sb", "4f", "1/3", "2/3", 0.6187]], "relaxed_in": "r²SCAN+rVV10", "starting_structure": "a calculated one, made by putting other elements into a structure from the Materials Project or the Crystallography Open Database and relaxing it with the learned potential PET-OMat"}, "ground_state": {"method": "r²SCAN+rVV10", "program": "dft", "energy_above_hull_meV_per_atom": 8, "magnetic_order": "none"}, "notes_on_the_results": {"notes": ["By Löwdin's projections, Sb's valence shell holds 1.48 s and 3.80 p electrons, of which the p orbital along the axis of Vzz holds 1.38 electrons, and the two across it 1.21 each on average. These counts move charge from anions to cations, so they compare only between sites with like neighbours, and to about 0.03 electron. In our tests an imbalance of under 0.2 electron followed the gradient poorly. In a few test crystals an s electron was worth about −19 mm/s of shift, and a p electron +1.", "The remaining notes are on the crystal's structure and ground state.", "The crystal lies 8 meV per atom above another structure of this formula, one built by analogy with a form of BaLaPd₂Sb₂, in space group P-3m1."]}, "run_times": {"this_property": ["r²SCAN+rVV10 single point with electric field gradients (12 atoms, 784 k-points): 28 s on 16 vCPUs (Intel Xeon).", "r²SCAN+rVV10 single point with electric field gradients (12 atoms, 363 k-points): 33 s on 4 vCPUs (Intel Xeon).", "r²SCAN+rVV10 single point (12 atoms, 363 k-points): 51 s on 4 vCPUs (Intel Xeon).", "Together these used 13 vCPU-minutes."]}}